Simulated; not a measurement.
{"property": "core-level binding energies and their shifts (XPS)", "surface": "bare Si₀.₅Ge₀.₅(100), with buckled dimers (p(2×2))", "species": "Si2Cl6 (hexachlorodisilane), adsorbed whole. 1 of its Si is bonded to 1 Ge of the surface; 1 of its Cl is bonded to 1 Si of the surface.", "structure_from": "r²SCAN+rVV10 in our DFT code relaxed it, after a search with a learned potential. It's the lowest structure found in which the adsorbate stays whole, but the search also met a lower product of a reaction. In that functional it lies at -0.74 eV from the clean slab and the free adsorbate.", "series": ["Core levels after adsorption of Si2Cl6 on the bare (100) faces of group IV, changing the crystal", "Core levels after adsorption of Si2Cl6 on Si₀.₅Ge₀.₅(100), changing how the surface is ended"], "slab": "The slab was cut from the bulk crystal, with 7 atomic layers and an H-capped back. The lowest 2 layers and their H are held. Here its cell has 30 Si, 28 Ge, 16 H and 6 Cl in all, on 1.22 nm², which makes 0.82 of the added species per nm². The alloy is one random arrangement, with each layer half Ge and every dimer Si–Ge, whereas Ge gathers at a real face.", "definition": "A binding energy is the energy that takes one electron out of that atom's core shell, with the other electrons relaxed and the nuclei held, as in the main line of an X-ray photoelectron spectrum (XPS). It counts from the clean face's vacuum level, with the substrate's own lines held where they are on the clean face, as spectra are aligned in practice. A measured spectrum counts from the sample's Fermi level, and so lies several eV lower, so it's the distances between the lines here, the substrate's included, that compare with one. A shift is this line less the other, so that a positive one is a higher binding energy. Its initial-state part is the change in the depth of the shell's Kohn–Sham level without a hole, and its final-state part is the rest, which is negative where the hole is better screened. Satellites, multiplets and vibrations are left out.", "method": "Plane-wave PAW DFT in VASP 6.6.1, in r²SCAN, HSE06 and PBEsol, all on that one structure, with a cutoff of 450 eV, real-space projectors, Gaussian smearing of 0.05 eV, a shifted 2×2 mesh, and the Coulomb kernel cut off across the vacuum. The PAW files are Si_GW, Ge_d, H and Cl_GW. Each energy is the difference of two self-consistent total energies, with and without the hole (ΔSCF). The hole is spherical and has no spin, and the rest of the core is frozen. The runs have no spin. The electron leaves the slab. Our own classical correction turns the thin slab, with a hole in every cell, into a thick solid with one hole. It treats the hole as a charge in a layered dielectric (after Komsa and Pasquarello, Phys. Rev. Lett. 110, 095505, 2013), whose permittivity is the slab's own answer to a field in r²SCAN. With a hole the bands' fillings are held, with few or no empty bands, so VASP's warnings of too few bands and of their order are expected. The energy is minimised until a step gains under 3 meV, or for at most 16 steps (twice, if those still gain over 30), in PBEsol from the ground state's orbitals, and then in each other functional from the last one's. That aims at the state which grows out of the ground state, though where the hole pulls an empty level down, electrons can drift into it. Ge's 3d shell is in the valence, so a hole in its 3p shell stands in for one in 3d. HSE06 took one point of that mesh, plus r²SCAN's change from there to the whole mesh. Charges are Bader's, from critic2, and count the hole's own. They're only a rough guide to a shift, since a hole makes its atom's basin swell, and the border between two atoms of one element moves easily. So a species' gain of Bader electrons overstates what the hole draws from the slab, most of all where its atom is bonded to the surface. A bond here is a distance within about 0.4 Å of the sum of two covalent radii.", "scale": "The calculation gives only differences, so each functional is made to match one measured line of each element, which no shift depends on: Si 2p3/2 at 107.1 eV in SiH4 gas (our estimate from the 107.3 eV that Ozaki et al., 2016 give for Si 2p, which we take for the doublet's centre); Cl 2p3/2 at 207.39 eV in HCl gas (as given by Beach, 1985); Ge 3d5/2 at 36.85 eV in GeH4 gas (our estimate from the unresolved doublet's 36.9 eV in Perry and Jolly, 1973, on a later calibration).", "known_errors": "Our lab check was on bare and ended faces of Si, Ge, diamond and SiC, small organic molecules on Si and Ge, and bare III–V faces. r²SCAN missed 31 measured shifts between two lines of one element in one sample by 0.12 eV on average, or 25% of their mean size (HSE06 by 0.12 eV and PBEsol by 0.14 eV), and by 0.6 at most, and had the right sign in 24 of the 25 of 0.2 eV or more. It missed 6 distances between lines of unlike elements by 0.17 eV on average, or 0.06% (HSE06 by 0.16 eV and PBEsol by 0.24 eV), and by 0.3 at most. In a change of those from one species or surface to another it missed by 0.23 eV, or 25% of the changes' mean size. That met our own marks. It had no case like this one, with such a species on this sort of substrate, so these values' errors may be larger. On the molecules by which we chose the PAW files, r²SCAN's shifts differed on average from those of all-electron PySCF, whose whole core relaxes, by 0.18 eV for Si (7%; 6 molecules; 0.11 eV in the final-state part alone), 0.09 eV for Cl (3%; 7 molecules; 0.03 eV in the final-state part alone) and 0.04 eV for Ge (1%; 5 molecules; 0.10 eV in the final-state part alone). In tests on a few insulators and semiconductors, a line moved by 0.03 eV on average and 0.16 at most with the holes twice as far apart, at the same coverage (21 holes, in PBEsol); by 0.03 eV on average and 0.10 at most with a thicker slab (9 holes, in PBEsol); by 0.01 eV on average and 0.08 at most with a finer k-mesh (15 holes, in PBEsol); by 0.03 eV on average and 0.13 at most with a cutoff of 600 eV and exact projectors (9 holes, in r²SCAN). Between our thin slabs of one compound, the distance of the substrate's own lines from each other varies by up to about 0.4 eV (0.7 in SrTiO₃). No shift of a surface species from a free molecule was checked against measurements, and such a one also has the error of the face's vacuum level. The lines are for this coverage, and include the field of the species in the other cells. In three PBEsol tests outside metals, a quarter of the coverage moved a line by 0.14 to 0.37 eV, or 14 to 27% of the species' change to the vacuum level. A line also depends on its structure: bonds 0.02 Å shorter moved one molecule's Hf 4f by 0.22 eV.", "substrate": {"about": "Its own lines are of a hole on one atom near the clean slab's middle, which is only 4 Å under its outermost atoms, moved by their initial-state shifts to the mean of that element's atoms there.", "binding_energy_eV": {"Si 2p3/2": {"r²SCAN": 104.21, "HSE06": 104.23, "PBEsol": 104.29}, "Ge 3d5/2": {"r²SCAN": 33.92, "HSE06": 33.94, "PBEsol": 33.93}}, "standard_deviation_of_those_atoms'_levels_in_r²SCAN_eV": {"Si": 0.13, "Ge": 0.08}, "electronic_permittivity_in_the_slab's_middle_in_r²SCAN": 13.8, "change_of_the_vacuum_level_from_the_clean_face's_in_r²SCAN_eV": 0.43}, "lines": [{"line": "Si 2p3/2", "atom": "Si1", "which_is": "Si in Si2Cl6, bonded to 3 Cl and Si, and to Ge of the surface", "atoms_like_it_with_itself": 1, "bond_lengths_ang": {"Cl": [2.1, 2.11, 2.2], "Si": [2.47], "surface Ge": [2.42]}, "height_over_the_clean_face's_outermost_heavy_atom_ang": 1.7, "binding_energy_eV": {"r²SCAN": 106.71, "HSE06": 106.8, "PBEsol": 106.54}, "shifts": [{"from": "the substrate's own line", "eV": {"r²SCAN": 2.5, "HSE06": 2.58, "PBEsol": 2.25}, "initial-state_part_in_r²SCAN_eV": 1.91, "final-state_part_in_r²SCAN_eV": 0.59}, {"from": "free Si2Cl6's Si bonded to 3 Cl and Si", "eV": {"r²SCAN": -2.48, "HSE06": -2.5, "PBEsol": -2.51}, "initial-state_part_in_r²SCAN_eV": -0.33, "final-state_part_in_r²SCAN_eV": -2.15}], "in_r²SCAN": {"bader_charge_without_and_with_the_hole_e": [2.06, 1.08], "species'_gain_of_bader_electrons_with_the_hole": 0.65, "correction_for_the_hole's_images_already_included_eV": 2.7}}, {"line": "Cl 2p3/2", "atom": "Cl2", "which_is": "Cl in Si2Cl6, bonded to Si, and to Si of the surface", "atoms_like_it_with_itself": 1, "bond_lengths_ang": {"Si": [2.34], "surface Si": [2.26]}, "height_over_the_clean_face's_outermost_heavy_atom_ang": 1.4, "binding_energy_eV": {"r²SCAN": 204.72, "HSE06": 204.64, "PBEsol": 204.58}, "shifts": [{"from": "free Si2Cl6's Cl bonded to Si", "eV": {"r²SCAN": -1.74, "HSE06": -1.82, "PBEsol": -1.84}, "initial-state_part_in_r²SCAN_eV": 0.63, "final-state_part_in_r²SCAN_eV": -2.37}], "in_r²SCAN": {"bader_charge_without_and_with_the_hole_e": [-0.74, -0.09], "species'_gain_of_bader_electrons_with_the_hole": 0.25, "correction_for_the_hole's_images_already_included_eV": 2.69}}, {"line": "Si 2p3/2", "atom": "Si3", "which_is": "Si in Si2Cl6, bonded to 3 Cl and Si", "atoms_like_it_with_itself": 1, "bond_lengths_ang": {"Cl": [2.05, 2.06, 2.34], "Si": [2.47]}, "height_over_the_clean_face's_outermost_heavy_atom_ang": 2.5, "binding_energy_eV": {"r²SCAN": 106.84, "HSE06": 106.97, "PBEsol": 106.69}, "shifts": [{"from": "the substrate's own line", "eV": {"r²SCAN": 2.63, "HSE06": 2.74, "PBEsol": 2.39}, "initial-state_part_in_r²SCAN_eV": 1.68, "final-state_part_in_r²SCAN_eV": 0.95}, {"from": "free Si2Cl6's Si bonded to 3 Cl and Si", "eV": {"r²SCAN": -2.34, "HSE06": -2.33, "PBEsol": -2.36}, "initial-state_part_in_r²SCAN_eV": -0.56, "final-state_part_in_r²SCAN_eV": -1.78}], "in_r²SCAN": {"bader_charge_without_and_with_the_hole_e": [1.66, 1.25], "species'_gain_of_bader_electrons_with_the_hole": 0.41, "correction_for_the_hole's_images_already_included_eV": 2.86}}, {"line": "Cl 2p3/2", "atom": "Cl4", "which_is": "Cl in Si2Cl6, bonded to Si", "atoms_like_it_with_itself": 1, "bond_lengths_ang": {"Si": [2.2]}, "height_over_the_clean_face's_outermost_heavy_atom_ang": 1.2, "binding_energy_eV": {"r²SCAN": 203.17, "HSE06": 203.11, "PBEsol": 203.15}, "shifts": [{"from": "free Si2Cl6's Cl bonded to Si", "eV": {"r²SCAN": -3.29, "HSE06": -3.35, "PBEsol": -3.27}, "initial-state_part_in_r²SCAN_eV": -1.22, "final-state_part_in_r²SCAN_eV": -2.07}], "in_r²SCAN": {"bader_charge_without_and_with_the_hole_e": [-0.75, -0.05], "species'_gain_of_bader_electrons_with_the_hole": 0.32, "correction_for_the_hole's_images_already_included_eV": 2.69}}, {"line": "Cl 2p3/2", "atom": "Cl5", "which_is": "Cl in Si2Cl6, bonded to Si", "atoms_like_it_with_itself": 4, "bond_lengths_ang": {"Si": [2.11]}, "height_over_the_clean_face's_outermost_heavy_atom_ang": 1.6, "binding_energy_eV": {"r²SCAN": 204.02, "HSE06": 203.97, "PBEsol": 203.94}, "shifts": [{"from": "free Si2Cl6's Cl bonded to Si", "eV": {"r²SCAN": -2.44, "HSE06": -2.49, "PBEsol": -2.48}, "initial-state_part_in_r²SCAN_eV": -0.52, "final-state_part_in_r²SCAN_eV": -1.92}], "in_r²SCAN": {"bader_charge_without_and_with_the_hole_e": [-0.74, -0.04], "species'_gain_of_bader_electrons_with_the_hole": 0.28, "range_of_the_like_atoms'_initial-state_shifts_from_this_one_eV": [-0.07, 0.19], "correction_for_the_hole's_images_already_included_eV": 2.74}}, {"line": "Si 2p3/2", "atom": "Si6", "which_is": "surface Si bonded to Si and 2 Ge, and to Cl of the species", "atoms_like_it_with_itself": 1, "bond_lengths_ang": {"Si": [2.35], "Ge": [2.39, 2.51], "species Cl": [2.26]}, "height_over_the_clean_face's_outermost_heavy_atom_ang": -0.6, "binding_energy_eV": {"r²SCAN": 104.94, "HSE06": 105.01, "PBEsol": 104.95}, "shifts": [{"from": "the substrate's own line", "eV": {"r²SCAN": 0.73, "HSE06": 0.78, "PBEsol": 0.66}, "initial-state_part_in_r²SCAN_eV": 0.62, "final-state_part_in_r²SCAN_eV": 0.11}], "in_r²SCAN": {"bader_charge_without_and_with_the_hole_e": [0.41, -0.32], "correction_for_the_hole's_images_already_included_eV": 2.45}}, {"line": "Ge 3d5/2", "atom": "Ge7", "which_is": "surface Ge bonded to Si and 2 Ge, and to Si of the species", "atoms_like_it_with_itself": 1, "bond_lengths_ang": {"Si": [2.45], "Ge": [2.45, 2.46], "species Si": [2.42]}, "height_over_the_clean_face's_outermost_heavy_atom_ang": -0.4, "binding_energy_eV": {"r²SCAN": 34.0, "HSE06": 34.08, "PBEsol": 33.99}, "shifts": [{"from": "the substrate's own line", "eV": {"r²SCAN": 0.08, "HSE06": 0.14, "PBEsol": 0.07}, "initial-state_part_in_r²SCAN_eV": 0.1, "final-state_part_in_r²SCAN_eV": -0.02}], "in_r²SCAN": {"bader_charge_without_and_with_the_hole_e": [-0.1, -0.62], "correction_for_the_hole's_images_already_included_eV": 2.48}}], "agreement_of_the_functionals": {"shifts_whose_sign_they_agree_on": 8, "shifts_whose_sign_they_disagree_on": 0, "other_shifts_within_0.1_eV_of_zero_in_one_or_more": 1, "their_mean_span": "0.13 eV, or 6% of the shifts' mean size"}, "clean_face's_top_atoms'_binding_energies_in_r²SCAN_eV": ["Ge bonded to Si and 2 Ge, 0.0 Å deep: 33.40", "Si bonded to 3 Ge, 0.9 Å deep: 104.36", "Ge bonded to 2 Si and Ge, 0.0 Å deep: 33.38", "Ge bonded to 3 Si, 0.1 Å deep: 33.32", "Si bonded to Si and 2 Ge, 0.9 Å deep: 104.31", "Si bonded to 2 Si and Ge, 0.9 Å deep: 104.28", "Ge bonded to Si and 3 Ge, 1.5 Å deep: 33.81", "Si bonded to Si and 3 Ge, 1.6 Å deep: 104.17"], "structure": {"about": "In Å, with z along the outward normal. The atoms with lines are numbered, and the rest of the species and the slab's nearest atoms follow.", "cell_ang": [[11.067, 0.0, 0.0], [0.0, 11.067, 0.0], [0.0, 0.0, 24.0]], "atoms": ["Si1 0.00 0.00 0.00", "Cl2 -3.14 -2.73 -0.24", "Si3 -2.11 -0.95 0.87", "Cl4 1.96 0.90 -0.44", "Cl5 0.76 -1.97 -0.09", "Si6 -3.94 -2.01 -2.24", "Ge7 -0.97 0.71 -2.09", "Cl -2.03 -1.94 2.67", "Cl -3.67 0.39 0.96", "Cl -0.16 1.03 1.82", "Si -4.81 -3.91 -3.31", "Ge -1.97 -1.17 -3.30", "Ge 0.81 1.65 -3.49", "Si -2.77 2.32 -2.54", "Ge -5.78 -0.40 -1.64", "Si -6.07 -2.60 -4.81", "Ge -3.27 0.22 -4.83", "Si 1.53 3.69 -2.50", "Si -8.22 -3.30 -2.57", "Ge -4.82 1.34 -3.17"]}, "run_times": ["the ground state of a slab in VASP, in PBEsol and then r²SCAN, with its answer to a field (80 atoms): 821 s on 16 vCPUs (AMD EPYC).", "the ground state of a slab in VASP, in PBEsol and then r²SCAN and then HSE06 (80 atoms): 1,473 s on 16 vCPUs (AMD EPYC).", "a core hole of a slab in VASP, in PBEsol and then r²SCAN, 7 runs (80 atoms): 341 to 576 s each on 16 vCPUs (AMD EPYC).", "a core hole of a slab in VASP, in PBEsol and then r²SCAN and then HSE06, 7 runs (80 atoms): 644 to 1,423 s each on 16 vCPUs (AMD EPYC, Intel Xeon)."]}